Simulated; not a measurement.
{"reaction": "Mg(OtBu)2 → Mg(OH)(OtBu) + Me2C=CH2", "what": "Loss of an alkene from OtBu in bis(tert-butoxo)magnesium, in the gas", "ligands": {"OtBu": "tert-butoxo", "OH": "hydroxo"}, "about": "Each species is calculated as one uncharged molecule in vacuum, in its lowest form found, whatever its form in a real solid, liquid or vapour. Molecules are chosen to fill series, and some have never been made.", "series": ["Loss of an alkene from OtBu in M(OtBu)2, in the gas", "Loss of an alkene from X in MgX2, in the gas"], "method": {"program": "The DFT code, in Gaussian basis sets, with all electrons and scalar relativity (X2C).", "structures": "Shapes, conformers and spins were searched with the learned potential OrbMol-v2. The lowest few of each spin were then relaxed in PBE0-D3(BJ), which also gave the harmonic vibrations. That used x2c-TZVPPall on C and H, and the energies' basis on other atoms.", "energies": "Single points on those structures, each with a search for lower electronic states, in x2c-TZVPPall (quadruple zeta from K on) with added diffuse functions, and with no counterpoise correction. Open shells are unrestricted, and so is a singlet where that lowers it. Each species has the spin that is lowest in ωB97M-V, which is the main method. ωB97M(2) is a double hybrid.", "CCSD(T)": "On restricted Hartree–Fock orbitals, in x2c-TZVPPall, plus MP2's change on going to x2c-QZVPPall with added diffuse functions. Hf to Hg instead have cc-pwCVTZ-PP and cc-pwCVQZ-PP, with core potentials. The valence is correlated, with any shells just under it, and the rest is frozen. It isn't extrapolated to a complete basis.", "thermal_terms": "An ideal gas at 1 bar, of rigid rotors with PBE0-D3(BJ)'s unscaled harmonic vibrations. The entropy of modes under about 100 cm⁻¹ is damped by Grimme's formula. Only one conformer counts, so entropies and free energies of floppy molecules are rough. All the methods share these terms, and the spin–orbit shift.", "charges_and_bond_orders": "Intrinsic charges and spin populations come from the DFT code's own form of intrinsic atomic orbitals, and bond orders are Wiberg–Mayer indices in similar orbitals.", "spin_orbit_coupling": "Only degenerate radicals' first-order lowering is counted, from their PBE0 orbitals, or for a free atom from the DFT code's built-in PBE atom."}, "check_against_measurements": "This kind of step is unchecked, as the check had no such case. On 16 measured enthalpies of reductive elimination (of H2, CH4, SiH4 or a halogen, mostly from groups 13 and 14), ωB97M-V is off by a mean of 11 kJ/mol (3.7%), and passes the marks that were set beforehand.", "check_of_the_search": "Of 139 random reactions that were searched again, with 2.5 times the effort and other random starts, 0 of 263 species and 2 of 32 saddles came out over 4 kJ/mol lower. The largest fall in a barrier was 41 kJ/mol (13%). The reaction enthalpies moved by a mean of 0.1 kJ/mol (0.04%). That leaves out 1 whose repeat hadn't ended.", "products_less_reactants": {"enthalpy_at_298_K_kJ_per_mol": {"ωB97M-V": 59.0, "PBE0-D3(BJ)": 65.0, "r²SCAN-D4": 62.4, "ωB97M(2)": 61.7, "CCSD(T)": 60.1}, "agreement": "The 5 values agree on its sign. They span 6 kJ/mol, or 10% of ωB97M-V's.", "its_parts_kJ_per_mol": {"ωB97M-V electronic energy": 69.5, "spin–orbit shift": 0.0, "PBE0-D3(BJ) zero-point energy": -14.0, "heating to 298 K": 3.4}, "PBE0-D3(BJ)_entropy_at_298_K_J_per_mol_K": 186, "ωB97M-V_Gibbs_energy_at_1_bar_kJ_per_mol": {"298 K": 4, "500 K": -36, "700 K": -76}, "D3(BJ)_dispersion's_part_of_PBE0's_value_kJ_per_mol": 9.7}, "barrier": {"path": "One step, in the reactant's spin, in which a hydrogen moves from the alkyl group's second carbon to the ligand's donor atom, whose bond to that group breaks. No other mechanism was searched, and one may be faster.", "search": "It's the lowest found in 40 tries with the learned potential OrbMol-v2, refined in PBE0-D3(BJ). Only the potential's own saddle, which lies close by, was followed downhill to both sides.", "check_against_measurements": "This kind of step is unchecked, as the check had no such case. A check on 9 measured activation energies (of β-hydride elimination from alkyls of B, Al and Ga, and of the decay of SiH4, Si2H6 and GeH4) missed its marks, as only 5 gave a saddle in PBE0. With ωB97M-V added for such saddles, 9 of the same cases give one, and ωB97M-V is off by a mean of 10 kJ/mol (6.3%), and most on Si2H6, whose saddle lies under its products. Its changes between like molecules are 83% off, and too few are clear for a verdict.", "from_the_separate_reactants_to_the_saddle_without_tunnelling": {"enthalpy_at_298_K_kJ_per_mol": {"ωB97M-V": 261.7, "PBE0-D3(BJ)": 255.1, "r²SCAN-D4": 246.5, "ωB97M(2)": 263.4, "CCSD(T)": 267.9}, "agreement": "The 5 values agree on its sign. They span 21 kJ/mol, or 8% of ωB97M-V's.", "its_parts_kJ_per_mol": {"ωB97M-V electronic energy": 281.9, "spin–orbit shift": 0.0, "PBE0-D3(BJ) zero-point energy": -20.6, "heating to 298 K": 0.4}, "PBE0-D3(BJ)_entropy_at_298_K_J_per_mol_K": 21, "ωB97M-V_Gibbs_energy_at_1_bar_kJ_per_mol": {"298 K": 255, "500 K": 251, "700 K": 246}, "D3(BJ)_dispersion's_part_of_PBE0's_value_kJ_per_mol": -0.8}, "saddle_in_PBE0-D3(BJ)": {"imaginary_wavenumber_cm⁻¹": 1646, "breaking": [{"bond": "C–H", "length_Å": 1.505, "order": 0.36}, {"bond": "O–C", "length_Å": 1.735, "order": 0.56}], "forming": [{"bond": "O–H", "length_Å": 1.149, "order": 0.45}], "moving_hydrogen's_intrinsic_charge_e": 0.33, "centre's_intrinsic_charge_e": 1.68, "atoms_Å": "Mg 0.000 0.000 0.000; C 3.295 -1.942 -0.878; C 2.745 -1.466 0.464; C 2.511 -2.664 1.380; C 3.733 -0.503 1.115; O 1.540 -0.809 0.255; H 3.451 -1.089 -1.541; H 4.247 -2.465 -0.760; H 2.585 -2.622 -1.353; H 1.794 -3.350 0.923; H 3.437 -3.211 1.572; H 2.105 -2.329 2.337; H 3.337 -0.150 2.070; H 3.893 0.362 0.468; H 4.699 -0.979 1.298; C -1.975 2.562 -2.146; C -2.428 2.329 -0.732; C -3.740 1.763 -0.527; C -1.935 3.343 0.261; O -1.584 0.882 -0.278; H -0.894 2.698 -2.219; H -2.273 1.733 -2.786; H -2.454 3.471 -2.522; H -2.718 0.707 -0.202; H -4.331 1.557 -1.413; H -4.302 2.122 0.329; H -2.207 3.050 1.275; H -2.412 4.304 0.047; H -0.854 3.486 0.208"}}, "rates": {"method": "Transition-state theory for this one path, with no tunnelling or recrossing. It's capped where the step or its reverse would outrun the collisions of hard spheres 5 Å across. It's the forward rate alone, in the high-pressure limit, so a small molecule at a reactor's pressure can be far slower, and a surface far faster. The rates aren't checked against measurements, and an error of 10 kJ/mol changes one 8-fold at 300 °C. The methods share their entropies, whose error can be tenfold too, and isn't in the spread.", "200 °C": {"log10_of_the_rate_per_s": {"ωB97M-V": -14.8, "PBE0-D3(BJ)": -14.0, "r²SCAN-D4": -13.1, "ωB97M(2)": -15.0, "CCSD(T)": -15.5}, "spread_across_methods_in_powers_of_ten": 2.4, "in_ωB97M-V": {"set_by": "the saddle", "ΔH_kJ_per_mol": 262, "log10_of_the_prefactor_of_exp(−ΔH/RT)_per_s": 14.2}}, "300 °C": {"log10_of_the_rate_per_s": {"ωB97M-V": -9.6, "PBE0-D3(BJ)": -9.0, "r²SCAN-D4": -8.2, "ωB97M(2)": -9.8, "CCSD(T)": -10.2}, "spread_across_methods_in_powers_of_ten": 2.0, "in_ωB97M-V": {"set_by": "the saddle", "ΔH_kJ_per_mol": 263, "log10_of_the_prefactor_of_exp(−ΔH/RT)_per_s": 14.3}}, "400 °C": {"log10_of_the_rate_per_s": {"ωB97M-V": -6.0, "PBE0-D3(BJ)": -5.5, "r²SCAN-D4": -4.8, "ωB97M(2)": -6.1, "CCSD(T)": -6.5}, "spread_across_methods_in_powers_of_ten": 1.7, "in_ωB97M-V": {"set_by": "the saddle", "ΔH_kJ_per_mol": 263, "log10_of_the_prefactor_of_exp(−ΔH/RT)_per_s": 14.4}}}, "species": [{"species": "Mg(OtBu)2", "name": "bis(tert-butoxo)magnesium", "formula": "C8H18MgO2", "spin": "singlet", "starts_relaxed": {"by the learned potential": 32, "by DFT, until clearly higher": 1}, "in_PBE0-D3(BJ)": {"bonds_to_the_centre": [{"ligand": "OtBu", "count": 2, "distances_Å": {"Mg–O": 1.758}, "bond_order": 0.31, "relaxed_force_constant_N_per_m": 364, "ligand's_intrinsic_charge_e": -0.88}], "angles_degrees": {"O–Mg–O": [180]}, "centre's_charge_e": {"intrinsic": 1.75, "Bader": 1.77}, "dipole_moment_D": 0.01, "highest_filled_level_eV": -7.09, "orbital_gap_eV": 6.02, "zero_point_energy_kJ_per_mol": 657.4, "entropy_at_298_K_J_per_mol_K": 514, "strongest_harmonic_infrared_bands_[cm⁻¹,km/mol]": [[137, 113], [1138, 190], [1274, 759], [3038, 131], [3124, 380]], "atoms_Å": "Mg 0.000 0.000 0.000; C 3.040 -2.390 -0.689; C 2.469 -1.847 0.619; C 2.009 -3.004 1.501; C 3.535 -1.033 1.349; O 1.385 -1.029 0.337; H 3.358 -1.564 -1.329; H 3.900 -3.041 -0.514; H 2.277 -2.962 -1.220; H 1.237 -3.581 0.987; H 2.834 -3.676 1.748; H 1.588 -2.619 2.432; H 3.126 -0.633 2.279; H 3.857 -0.196 0.726; H 4.410 -1.640 1.591; C -2.466 2.240 -2.073; C -2.480 1.839 -0.601; C -3.762 1.072 -0.287; C -2.398 3.087 0.275; O -1.387 1.026 -0.339; H -1.544 2.777 -2.305; H -2.511 1.349 -2.703; H -3.312 2.883 -2.325; H -3.818 0.172 -0.902; H -4.651 1.677 -0.479; H -3.770 0.772 0.763; H -2.395 2.803 1.329; H -3.242 3.758 0.101; H -1.475 3.631 0.063"}}, {"species": "Mg(OH)(OtBu)", "name": "(tert-butoxo)(hydroxo)magnesium", "formula": "C4H10MgO2", "spin": "singlet", "starts_relaxed": {"by the learned potential": 32, "by DFT, until clearly higher": 1}, "in_PBE0-D3(BJ)": {"bonds_to_the_centre": [{"ligand": "OH", "count": 1, "distances_Å": {"Mg–O": 1.774}, "bond_order": 0.33, "relaxed_force_constant_N_per_m": 204, "ligand's_intrinsic_charge_e": -0.87}, {"ligand": "OtBu", "count": 1, "distances_Å": {"Mg–O": 1.759}, "bond_order": 0.31, "relaxed_force_constant_N_per_m": 363, "ligand's_intrinsic_charge_e": -0.88}], "angles_degrees": {"O–Mg–O": [177]}, "centre's_charge_e": {"intrinsic": 1.75, "Bader": 1.76}, "dipole_moment_D": 0.77, "highest_filled_level_eV": -7.15, "orbital_gap_eV": 6.02, "zero_point_energy_kJ_per_mol": 360.1, "entropy_at_298_K_J_per_mol_K": 411, "strongest_harmonic_infrared_bands_[cm⁻¹,km/mol]": [[148, 85], [206, 128], [1120, 122], [1280, 316], [3124, 187]], "atoms_Å": "Mg 0.000 0.000 0.000; O -1.459 0.878 -0.497; H -2.057 1.131 -1.187; C 3.258 -0.604 2.075; C 2.560 -1.495 1.050; C 2.139 -2.806 1.710; C 3.507 -1.783 -0.112; O 1.434 -0.844 0.569; H 2.580 -0.385 2.902; H 4.154 -1.080 2.480; H 3.549 0.341 1.610; H 1.452 -2.605 2.534; H 2.998 -3.354 2.103; H 1.628 -3.442 0.983; H 4.411 -2.298 0.222; H 3.007 -2.410 -0.853; H 3.801 -0.849 -0.594"}}, {"species": "Me2C=CH2", "name": "isobutene", "formula": "C4H8", "smiles": "C=C(C)C", "spin": "singlet"}], "run_times": ["search over shapes, conformers and spins, with the learned potential OrbMol-v2, 3 runs (12 to 29 atoms): 18 to 85 s each on 4 vCPUs (AMD EPYC, Intel Xeon).", "PBE0-D3(BJ) relaxations and vibrations, in the DFT code (29 atoms): 123 s on 16 vCPUs (AMD EPYC).", "single points in four functionals, with PBE0's charges and bond orders, in the DFT code, 2 runs (29 atoms): 102 to 104 s each on 16 vCPUs (AMD EPYC).", "PBE0-D3(BJ) relaxations and vibrations, in the DFT code (17 atoms): 88 s on 8 vCPUs (AMD EPYC).", "single points in four functionals, with PBE0's charges and bond orders, in the DFT code (17 atoms): 75 s on 8 vCPUs (AMD EPYC).", "PBE0-D3(BJ) relaxations and vibrations, in the DFT code (12 atoms): 16 s on 4 vCPUs (AMD EPYC).", "single points in four functionals, with PBE0's charges and bond orders, in the DFT code (12 atoms): 53 s on 4 vCPUs (AMD EPYC).", "CCSD(T) in a triple-zeta basis, and MP2 in a quadruple-zeta one, in the DFT code, 2 runs (29 atoms): 37 to 41 s each on one H200.", "CCSD(T) in a triple-zeta basis, and MP2 in a quadruple-zeta one, in the DFT code (17 atoms): 213 s on 16 vCPUs (AMD EPYC).", "CCSD(T) in a triple-zeta basis, and MP2 in a quadruple-zeta one, in the DFT code (12 atoms): 16 s on 8 vCPUs (AMD EPYC).", "search for the saddle point, with the learned potential OrbMol-v2 (29 atoms): 853 s on 4 vCPUs (AMD EPYC).", "PBE0-D3(BJ) saddle search and vibrations, in the DFT code (29 atoms): 125 s on 16 vCPUs (AMD EPYC)."]}